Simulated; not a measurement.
{"title": "The residual resistivity of Rh (fcc) with Hf on sites of Rh, 2.9 for each 100 of all its sites", "composition, at.%": {"Rh": 97.1, "Hf": 2.9}, "the perfect crystal": "Rh (fcc), Fm-3m (225)", "series": ["The residual resistivity of Rh (fcc) with Hf on sites of Rh", "The residual resistivity of Rh (fcc) with defects, about 3 for each 100 of all the crystal's sites", "The residual resistivity of metals with Hf on sites of the host, about 3 for each 100 of all the crystal's sites"], "method": "The Kubo–Greenwood formula, summed by our own script on the levels and velocities of plane-wave PAW DFT in VASP 6.6.1, in r²SCAN, PBEsol and LDA, all on structures that PBEsol relaxed at 400 eV on 2×2×2 k-points. Each method has one self-consistent run on each cell, on 8 other inequivalent k-points, at 400 eV, with a Gaussian smearing of 0.1 eV and the PBE PAW datasets Rh and Hf_pv. The runs have no spin, and no moments were tried. A periodic cell conducts perfectly by itself, so each one's conductivity, as a mean over directions, was summed with an added scattering rate η of 0.1 to 0.5 eV (a Lorentzian's half width), and fitted to 1/(ρ + aη) + cη. The result is the cells' mean ρ, and the extrapolation is our own. The atoms are at rest, so it leaves out phonons, as well as grain boundaries, surfaces, spin–orbit coupling and localisation beyond the cell.", "structures found by": "Three supercells of different shapes each had 208 Rh sites. In each, 6 random Rh atoms were replaced by Hf. Each cell was shaken and relaxed on the learned potential PET-MAD, and PBEsol then relaxed its atoms and its cell. The disorder is frozen in, and wasn't annealed. We didn't calculate whether the crystal would hold so much, or would hold it in this form, so a real film may instead have other defects, clusters or a second phase.", "our tests": "We compared about 680 of our results with about 3 defects for each 100 sites, in PBEsol, with the dilute limit by another method and program, which they needn't match exactly. In hosts with ample carriers, about 530 defects with no spin gave a median of 0.99 times that limit, with four fifths between 0.78 and 1.22 times, and all between 0.3 and 2.5. Another 70 weak scatterers, whose limit is under 5 µΩ·cm, gave 0.8 to 2.3 times, and 34 that were run with spin 0.2 to 1.9. In semimetals and other hosts with few carriers, 46 gave 0.1 to 3.3 times. That leaves out the cases that we call unresolved and ten whose guests lay in another place, and no larger amount was compared. The functionals share these errors, so their spread is no bound on them.", "lab check": "This method narrowly passed its lab check on crystals. r²SCAN (or PBEsol, for three with moments) was off by a factor of 1.32 on average, where our limit for passing is 1.35, against the measured residual resistivities of 21 crystals with 2 to 26% of vacancies or solutes. It gave 0.6 to 1.3 times the measured value, but 3.5 times for one nitride whose perfect crystal is unstable. It put in the right order all ten pairs that differ only in amount, and whose measured values differ by over 20%. None had interstitials or exchanged atoms, and none was of NiAl, TiN, Ru, Mo, Rh or Ir.", "results": {"r²SCAN": {"the residual resistivity, in µΩ·cm": 8.5, "the same from each cell alone, µΩ·cm": [8.0, 8.5, 9.1], "the same from η of 0.2 to 0.6 eV, µΩ·cm": 9.1, "the same for the perfect crystal, which should give zero, µΩ·cm": 0.3, "states at the Fermi level, per eV and atom": 1.1, "the perfect crystal's states there": 1.1}, "PBEsol": {"the residual resistivity, in µΩ·cm": 8.5, "the same from each cell alone, µΩ·cm": [8.0, 8.4, 9.1], "the same from η of 0.2 to 0.6 eV, µΩ·cm": 9.2, "the same for the perfect crystal, which should give zero, µΩ·cm": 0.3, "states at the Fermi level, per eV and atom": 1.2, "the perfect crystal's states there": 1.2}, "LDA": {"the residual resistivity, in µΩ·cm": 8.5, "the same from each cell alone, µΩ·cm": [8.0, 8.4, 9.1], "the same from η of 0.2 to 0.6 eV, µΩ·cm": 9.2, "the same for the perfect crystal, which should give zero, µΩ·cm": 0.3, "states at the Fermi level, per eV and atom": 1.2, "the perfect crystal's states there": 1.2}}, "the methods' range, as % of their mean": 0, "the resistivity over the number of defects for each 100 of all the sites, µΩ·cm": {"r²SCAN": 2.9, "PBEsol": 2.9, "LDA": 2.9}, "each element's rough share of the states at the Fermi level within the atoms' spheres, in r²SCAN, %": {"Rh": 99, "Hf": 1}, "the relaxed cells, in PBEsol": {"density, g/cm³": 12.8, "the perfect crystal's density, g/cm³": 12.7, "swelling over the perfect crystal with as many sites, % by volume (unsure by 0.5 points or more)": 1.2, "the largest principal strain of any cell against the perfect crystal, at equal volumes, % (unsure by up to 2 points)": 0.1, "rms move of the atoms from their sites, Å": 0.03, "shortest and typical distance from an atom of the first element to the nearest of the second, Å": {"Hf–Hf": [2.94, 4.18], "Hf–Rh": [2.6, 2.67], "Rh–Rh": [2.59, 2.65]}}, "the first cell": {"vectors, Å": [[3.788, -9.475, 9.477], [3.788, -7.582, -11.374], [13.257, 5.684, 0.0]], "atoms, Å": [["Rh", 17.06, -3.78, -9.45], ["Rh", 17.06, -5.71, -7.56], ["Rh", 17.04, -7.58, -5.68], ["Rh", 15.16, -11.37, -3.79], ["Rh", 17.04, -9.47, -3.79], ["Rh", 18.93, -7.59, -3.78], ["Rh", 15.18, -13.2, -1.88], ["Rh", 17.06, -11.35, -1.89], ["Rh", 18.94, -9.47, -1.89], ["Rh", 11.4, -5.67, -9.48], ["Rh", 13.24, -3.76, -9.47], ["Rh", 15.16, -1.9, -9.47], ["Rh", 9.49, -9.48, -7.55], ["Rh", 11.38, -7.58, -7.55], ["Rh", 13.24, -5.69, -7.56], ["Rh", 15.15, -3.8, -7.58], ["Rh", 9.47, -11.37, -5.68], ["Rh", 11.39, -9.48, -5.66], ["Rh", 13.26, -7.58, -5.68], ["Rh", 15.15, -5.69, -5.69], ["Rh", 17.02, -3.8, -5.65], ["Rh", 9.47, -13.25, -3.79], ["Rh", 11.35, -11.35, -3.79], ["Rh", 13.26, -9.48, -3.79], ["Rh", 15.15, -7.58, -3.79], ["Rh", 17.04, -5.69, -3.79], ["Rh", 9.42, -15.11, -1.9], ["Rh", 11.36, -13.26, -1.89], ["Rh", 13.26, -11.37, -1.9], ["Rh", 15.15, -9.47, -1.9], ["Rh", 17.04, -7.58, -1.89], ["Rh", 15.14, -11.32, 0.02], ["Rh", 17.05, -9.47, 0.0], ["Rh", 18.93, -7.57, 0.01], ["Rh", 5.69, -7.55, -9.47], ["Rh", 7.56, -5.65, -9.41], ["Rh", 9.48, -3.77, -9.46], ["Rh", 5.65, -9.48, -7.55], ["Rh", 7.58, -7.57, -7.56], ["Rh", 9.48, -5.68, -7.57], ["Rh", 11.37, -3.78, -7.58], ["Rh", 13.26, -1.89, -7.58], ["Rh", 15.14, 0.0, -7.57], ["Rh", 5.7, -11.38, -5.66], ["Rh", 7.58, -9.48, -5.69], ["Rh", 9.47, -7.58, -5.68], ["Rh", 11.34, -5.69, -5.66], ["Rh", 13.26, -3.8, -5.69], ["Rh", 15.15, -1.89, -5.68], ["Rh", 7.57, -11.37, -3.8], ["Rh", 9.48, -9.48, -3.79], ["Rh", 11.37, -7.59, -3.78], ["Rh", 13.26, -5.69, -3.79], ["Rh", 15.15, -3.79, -3.79], ["Rh", 7.55, -13.22, -1.89], ["Rh", 9.47, -11.37, -1.89], ["Rh", 11.36, -9.47, -1.89], ["Rh", 13.26, -7.58, -1.9], ["Rh", 15.15, -5.69, -1.9], ["Rh", 17.05, -3.8, -1.9], ["Rh", 7.55, -15.13, 0.01], ["Rh", 9.46, -13.25, 0.01], ["Rh", 11.36, -11.37, 0.0], ["Rh", 13.25, -9.47, 0.0], ["Rh", 15.15, -7.58, -0.01], ["Rh", 17.05, -5.69, -0.01], ["Rh", 13.26, -11.36, 1.89], ["Rh", 15.13, -9.47, 1.87], ["Rh", 17.04, -7.58, 1.89], ["Rh", 3.77, -7.58, -7.56], ["Rh", 5.7, -5.68, -7.59], ["Rh", 7.58, -3.76, -7.56], ["Rh", 5.68, -7.59, -5.69], ["Rh", 7.58, -5.67, -5.66], ["Rh", 9.48, -3.79, -5.69], ["Rh", 11.36, -1.9, -5.69], ["Rh", 13.23, 0.0, -5.71], ["Rh", 5.7, -9.5, -3.79], ["Rh", 7.58, -7.59, -3.8], ["Rh", 9.48, -5.69, -3.79], ["Rh", 11.34, -3.82, -3.79], ["Rh", 13.24, -1.93, -3.8], ["Rh", 5.68, -11.37, -1.89], ["Rh", 7.58, -9.48, -1.89], ["Rh", 9.47, -7.59, -1.9], ["Rh", 11.36, -5.69, -1.9], ["Rh", 13.26, -3.81, -1.9], ["Rh", 15.14, -1.92, -1.88], ["Rh", 7.57, -11.36, 0.0], ["Rh", 9.47, -9.48, 0.0], ["Rh", 11.37, -7.58, 0.0], ["Rh", 13.26, -5.69, 0.0], ["Rh", 15.15, -3.82, 0.01], ["Rh", 7.57, -13.26, 1.9], ["Rh", 9.47, -11.37, 1.9], ["Rh", 11.37, -9.47, 1.89], ["Rh", 13.25, -7.57, 1.89], ["Rh", 15.15, -5.69, 1.89], ["Rh", 17.04, -3.79, 1.89], ["Rh", 13.27, -9.47, 3.78], ["Rh", 15.16, -7.58, 3.76], ["Rh", 17.02, -5.69, 3.76], ["Rh", 3.81, -5.71, -5.73], ["Rh", 5.68, -3.79, -5.7], ["Rh", 7.61, -1.91, -5.74], ["Rh", 3.81, -7.6, -3.78], ["Rh", 5.68, -5.7, -3.8], ["Rh", 7.58, -3.8, -3.8], ["Rh", 9.47, -1.9, -3.8], ["Rh", 11.37, -0.01, -3.79], ["Rh", 13.22, 1.91, -3.8], ["Rh", 5.69, -7.59, -1.9], ["Rh", 7.6, -5.72, -1.9], ["Rh", 9.46, -3.8, -1.89], ["Rh", 11.37, -1.95, -1.91], ["Rh", 13.2, -0.04, -1.88], ["Rh", 5.68, -9.48, -0.01], ["Rh", 7.59, -7.6, 0.0], ["Rh", 9.48, -5.69, 0.0], ["Rh", 11.36, -3.8, 0.0], ["Rh", 13.25, -1.92, 0.0], ["Rh", 15.14, -0.02, -0.01], ["Rh", 5.68, -11.34, 1.87], ["Rh", 7.58, -9.47, 1.89], ["Rh", 9.48, -7.58, 1.89], ["Rh", 11.37, -5.69, 1.89], ["Rh", 13.26, -3.8, 1.9], ["Rh", 15.17, -1.93, 1.89], ["Rh", 7.58, -11.36, 3.79], ["Rh", 9.48, -9.47, 3.78], ["Rh", 11.37, -7.57, 3.79], ["Rh", 13.26, -5.68, 3.79], ["Rh", 15.14, -3.79, 3.79], ["Rh", 13.29, -7.58, 5.66], ["Rh", 15.14, -5.65, 5.69], ["Rh", 17.03, -3.78, 5.65], ["Rh", 5.68, -13.25, 3.76], ["Rh", 3.82, -3.81, -3.84], ["Rh", 5.73, -1.88, -3.83], ["Rh", 7.6, -0.01, -3.85], ["Rh", 3.81, -5.71, -1.9], ["Rh", 5.72, -3.83, -1.9], ["Rh", 7.58, -1.89, -1.92], ["Rh", 9.49, -0.03, -1.9], ["Rh", 11.35, 1.89, -1.89], ["Rh", 13.24, 3.8, -1.92], ["Rh", 3.79, -7.58, 0.0], ["Rh", 5.71, -5.7, 0.02], ["Rh", 7.59, -3.82, 0.0], ["Rh", 9.45, -1.91, 0.0], ["Rh", 11.33, -0.04, 0.01], ["Rh", 13.24, 1.87, -0.02], ["Rh", 5.68, -7.59, 1.89], ["Rh", 7.6, -5.72, 1.89], ["Rh", 9.47, -3.79, 1.89], ["Rh", 11.36, -1.9, 1.9], ["Rh", 13.25, -0.06, 1.9], ["Rh", 5.68, -9.48, 3.78], ["Rh", 7.56, -7.56, 3.75], ["Rh", 9.48, -5.68, 3.78], ["Rh", 11.36, -3.77, 3.77], ["Rh", 13.25, -1.9, 3.79], ["Rh", 15.15, -0.02, 3.8], ["Rh", 5.65, -11.38, 5.65], ["Rh", 7.57, -9.46, 5.66], ["Rh", 9.46, -7.57, 5.65], ["Rh", 11.37, -5.66, 5.66], ["Rh", 13.26, -3.79, 5.68], ["Rh", 15.14, -1.89, 5.68], ["Rh", 13.28, -5.65, 7.58], ["Rh", 15.18, -3.74, 7.56], ["Rh", 1.86, -3.8, -1.88], ["Rh", 5.68, -0.02, -1.92], ["Rh", 3.78, -3.85, 0.0], ["Rh", 5.71, -1.9, 0.0], ["Rh", 7.56, -0.02, 0.02], ["Rh", 9.47, 1.9, 0.0], ["Rh", 11.38, 3.82, -0.02], ["Rh", 3.78, -5.71, 1.91], ["Rh", 5.71, -3.83, 1.9], ["Rh", 7.56, -1.94, 1.94], ["Rh", 9.44, -0.03, 1.9], ["Rh", 3.79, -7.58, 3.79], ["Rh", 5.68, -5.69, 3.79], ["Rh", 7.58, -3.8, 3.8], ["Rh", 9.46, -1.9, 3.8], ["Rh", 11.36, -0.02, 3.82], ["Rh", 5.69, -7.58, 5.68], ["Rh", 7.58, -5.65, 5.65], ["Rh", 9.47, -3.79, 5.69], ["Rh", 11.36, -1.92, 5.71], ["Rh", 5.66, -9.46, 7.57], ["Rh", 7.59, -7.55, 7.54], ["Rh", 9.45, -5.65, 7.57], ["Rh", 1.87, -1.87, 0.01], ["Rh", 5.72, 1.96, 0.05], ["Rh", 1.85, -3.82, 1.89], ["Rh", 5.71, 0.0, 1.92], ["Rh", 3.78, -3.83, 3.83], ["Rh", 3.79, -5.72, 5.72], ["Rh", 3.77, -7.55, 7.58], ["Rh", 7.59, -17.04, -1.89], ["Hf", 15.14, -0.01, -3.8], ["Hf", 11.37, -7.58, 7.57], ["Hf", 3.79, -1.99, -1.97], ["Hf", 11.36, 1.89, 1.91], ["Hf", 3.8, 0.19, 0.0], ["Hf", 3.78, -1.99, 1.96]]}, "run_times": ["relaxations with the learned potential PET-MAD, and not DFT, 4 runs (208 atoms): 39 to 45 s each on 4 vCPUs (AMD EPYC).", "PBEsol relaxation, in VASP, 4 runs (208 atoms): 1,520 to 3,865 s each on 32 vCPUs (AMD EPYC, Intel Xeon).", "r²SCAN single point with optical matrix elements, in VASP, 6 runs (208 atoms): 2,583 to 22,239 s each on 32 vCPUs (AMD EPYC, Intel Xeon).", "PBEsol single point with optical matrix elements, in VASP, 6 runs (208 atoms): 1,540 to 6,004 s each on 32 vCPUs (AMD EPYC, Intel Xeon).", "LDA single point with optical matrix elements, in VASP, 6 runs (208 atoms): 1,987 to 5,317 s each on 32 vCPUs (AMD EPYC, Intel Xeon)."]}